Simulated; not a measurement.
{"formula": "Zr3WFe8", "space_group": "R3m", "property": "plasma frequency and Fermi velocity", "method": {"name": "r²SCAN", "program": "The DFT code and BoltzTraP2 26.3.1", "known_error": "In our tests on 28 metals, its plasma frequencies missed the measured ones by 13% in the median and were mostly too high, most of all in the magnets Fe and FeSn, at 1.7 and 2.6 times the measured."}, "notes": ["BoltzTraP2 interpolated the bands from 396 irreducible k-points. The sums over the Fermi surface are at 300 K, without spin–orbit coupling. The plasma frequency is Drude's, unscreened. All electrons are taken to have one mean free path λ, which isn't calculated. Correlations that make electrons heavier are left out.", "These are the figures of the magnetic order that is given, and can change much with that order.", "The remaining notes are on the crystal's structure and ground state.", "r²SCAN puts the magnetic metals Cr, Fe and Co too low in energy beside many of their compounds, so one that has been made can seem unstable, most of all where that element is among its competing phases.", "r²SCAN can give a metal moments that are too large, or that the real one lacks, and can choose the wrong order."], "structure": {"cell": {"a": 4.957, "c": 24.326}, "sites": [["Zr", "3a", 0, 0, 0], ["Zr", "3a", 0, 0, 0.1275], ["Zr", "3a", 0, 0, 0.5065], ["W", "3a", 0, 0, 0.6288], ["Fe", "3a", 0, 0, 0.3147], ["Fe", "3a", 0, 0, 0.8156], ["Fe", "9b", 0.1671, 0.8329, 0.8997], ["Fe", "9b", 0.1675, 0.8325, 0.3975]], "relaxed_in": "r²SCAN", "starting_structure": "a calculated one from the Alexandria database"}, "values": {"plasma_frequency_eV": 2.72, "rms_fermi_velocity_1e5_m_per_s": 2.75, "resistivity_times_mean_free_path_1e-16_ohm_m2": 20.2, "lowest_plasma_frequency_eV": 2.65, "highest_plasma_frequency_eV": 2.75, "resistivity_times_mean_free_path_along_best_axis_1e-16_ohm_m2": 19.4, "resistivity_times_mean_free_path_along_worst_axis_1e-16_ohm_m2": 21.8, "spin_polarisation_of_current_percent": -39}, "ground_state": {"method": "r²SCAN", "program": "dft", "energy_above_hull_meV_per_atom": 84, "magnetic_order": "ferrimagnetic"}, "notes_on_the_results": {"notes": ["The plasma frequency is 2.75 eV in the ab plane and 2.65 along c, with a root mean square of 2.72.", "The resistivity times λ is 19.4 × 10⁻¹⁶ Ω m² in the ab plane and 21.8 along c, with a harmonic mean of 20.2.", "The mean plasma frequency is 1.50 eV for the majority spin and 2.27 eV for the minority spin, which add in squares. In these sums the two spins have 0.27 and 0.26 states per eV and atom, with root-mean-square velocities of 2.13 and 3.27 × 10⁵ m/s. With one relaxation time, the current's spin polarisation is 39%, in favour of the minority spin."]}, "run_times": {"this_property": ["r²SCAN single point with band energies, 6 runs (12 atoms, 512 k-points, spin-polarised): from 25 s (bands at 58 k-points) to 70 s (bands at 320 k-points) on 16 vCPUs (AMD EPYC), summing to 4.6 min.", "BoltzTraP2, band interpolation and Boltzmann transport, 3 runs (12 atoms, 14 bands): from 5 s (58 irreducible k-points) to 6 s (396 irreducible k-points) on 4 vCPUs (AMD EPYC), summing to 17 s.", "Together these used 75 vCPU-minutes."]}}